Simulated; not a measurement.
{"formula": "SrFe(CO3)2", "space_group": "P-1", "property": "refractive index and optical absorption", "method": {"name": "r²SCAN+U by independent particles, moved to HSE06's gap, without excitons, local fields, phonons or spin–orbit coupling", "program": "dft", "known_error": "We have no test on magnets, and in our tests on 54 other crystals with direct gaps over 1.2 eV, it missed the refractive index measured below the gap by 3% on average."}, "notes": ["Those differ slightly, which adds to the error of any difference between the runs, and can by itself fail a check.", "In a magnet one shift for all transitions is crude, and those within an ion's own shell, which colour many such crystals, are missing.", "The onsets share the error of HSE06's gap. In our tests on 44 magnetic insulators of 3d metals, HSE06 missed the measured gap, mostly an edge of absorption, by 0.7 eV on average, and was usually too wide.", "The remaining notes are on the crystal's structure and ground state.", "In our tests on oxides, the gap in r²SCAN with a U missed measured ones by 0.5 eV on average, and was about as often too wide as too narrow.", "r²SCAN+U can choose the wrong magnetic order, or give one to a crystal that really has none.", "With a U, an order of the d orbitals can distort a crystal far more than it really does."], "caution": "Some of these results are doubtful; see the notes after them.", "values": {"refractive_index_at_long_wavelengths": 1.7, "electronic_permittivity": 2.9, "refractive_index_at_589_nm": 1.72, "refractive_index_at_589_nm_by_polarisation": {"nearly perpendicular to the ab plane": 1.59, "at 4° from a": 1.78, "at 25° from b": 1.8}, "birefringence_at_long_wavelengths": 0.194, "birefringence_at_589_nm": 0.208, "abbe_number": 48, "onset_of_direct_absorption_at_1_per_μm_eV": 4.23, "onset_above_band_gap_eV": 0.28, "onset_of_direct_absorption_at_10_per_μm_eV": 6.31, "direct_absorption_at_589_nm_per_μm": 0, "efficiency_of_an_ideal_solar_cell_0.5_μm_thick_by_direct_absorption_percent": 0.0}, "structure": {"cell": {"a": 4.912, "b": 4.916, "c": 6.205, "alpha": 90.56, "beta": 112.41, "gamma": 118.42}, "sites": [["Sr", "1a", 0, 0, 0], ["Fe", "1g", 0, 0.5, 0.5], ["C", "2i", 0.4773, 0.2409, 0.722], ["O", "2i", 0.2405, 0.2906, 0.7203], ["O", "2i", 0.2428, 0.5274, 0.2702], ["O", "2i", 0.438, 0.9651, 0.7305]], "relaxed_in": "r²SCAN+U (U = 2.5 eV on Fe)", "starting_structure": "a calculated one from the Open Quantum Materials Database"}, "ground_state": {"method": "r²SCAN+U", "program": "dft", "energy_above_hull_meV_per_atom": 22, "magnetic_order": "antiferromagnetic"}, "notes_on_the_results": {"notes": ["Every transition is moved up by 0.63 eV, which makes the least direct gap 3.96 eV, as in HSE06. That is also its band gap, to within 0.02 eV.", "The transition across r²SCAN+U's least direct gap is forbidden or nearly so: its Kane energy 2|p|²/m is under 0.01 eV. The first transition at that point whose mean Kane energy is 1 eV or more lies 2.95 eV higher.", "Some polarisation reaches 1 per μm at 4.18 eV, but from 4.69 to 5.00 eV none does, and only at 5.54 eV do they all. The first polarisation lies nearly perpendicular to the ac plane and the last nearly perpendicular to the ab plane, 82° apart. In between, the strongest absorption falls back to 0.01 per μm, at 4.36 eV.", "Up to 11 eV, the mean ε₂, smoothed by 0.1 eV, has peaks of 0.39 at 5.6 eV, 3.0 at 8.4 eV and 2.1 at 10.4 eV.", "The mean indices, the absorption, its onsets and the efficiency are from n and k averaged over the three principal polarisations, whose permittivities are the eigenvalues of the complex tensor. The electronic permittivity is the mean of those eigenvalues in the static limit, and so needn't be the mean index squared.", "A weaker band lies below the main absorption, and the onset at 1 per μm may be either's.", "The remaining notes are on the crystal's structure and ground state.", "The crystal's relaxation began in space group R-3m with 10 atoms in the primitive cell, and didn't keep that symmetry."]}, "run_times": {"this_property": ["HSE06 single point with band energies (20 atoms, 24 k-points, bands at 6 k-points, spin-polarised): 1.7 min on 16 vCPUs (Intel Xeon).", "PBEsol+U single point (20 atoms, 18 k-points, spin-polarised): 38 s on 4 vCPUs (Intel Xeon).", "PBEsol+U single point (20 atoms, 18 k-points, spin-polarised): 85 s on 16 vCPUs (Intel Xeon).", "PBEsol+U search for the lowest filling of the orbitals (20 atoms, 18 k-points, spin-polarised, light settings): 13 s on 4 vCPUs (Intel Xeon).", "HSE06 single point with band energies (20 atoms, 24 k-points, bands at 6 k-points, spin-polarised): 8.3 min on 16 vCPUs (Intel Xeon).", "r²SCAN+U single point with independent-particle optics, 2 runs (20 atoms, 168 k-points, spin-polarised): 57 s (1 k-point for the optics, 51 empty bands) and 23 min (75 empty bands, k·p interpolation between the k-points) on 16 vCPUs (Intel Xeon).", "Together these used 9.6 vCPU-hours."]}}